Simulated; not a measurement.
{"formula": "PaCo3P", "space_group": "I4mm", "property": "orbital make-up of the electronic states", "method": {"name": "r²SCAN, with Löwdin's projections of the states", "program": "our DFT code", "known_error": "In our tests on 61 crystals, our DFT code and VASP agreed within 0.05 eV on a centre and 1 point on a share nine times in ten, but another choice of orbitals often changes a share by 10 to 60% of itself, and typically moves a centre by 0.1 eV, or by 0.3 for an early metal's d and 0.7 for a metal's p."}, "notes": ["Our DFT code projects the states on free atoms' orbitals, made orthogonal by Löwdin's method, and our own script averages over energy, so counts and shares are approximate.", "A shell's centre is the mean energy of the middle 80% of its filled states, over all its element's atoms, and its marks are the means around their 10% and 90% points. Its count includes its share of the bonds, so a formally empty shell has one too.", "Energies are from the Fermi level, and states are counted down to −12 eV, or −17 for Pa 6d and P 3p. A shell may have gaps between its marks, so its centre is a mean and needn't be a level. Weight in a distant band can pull a mark far out, and the centre too.", "In reality the 5f states of Pa are much changed by spin–orbit coupling and by correlation, which are left out, so their figures are only a rough guide.", "Densities of states are of both spins, and are converged to about 5%, except beside narrow peaks and in dips. Those at the Fermi level are averaged over about 0.1 eV, so beside a steep edge they take in its tail.", "The rest of the states lies in shells that aren't named, such as most elements' outer s, or in no orbital, as between the atoms. Most metals' empty p shells aren't projected on, so their neighbours' counts and shares take in part of that weight.", "The d shell of Pa is wide enough to take in part of the neighbours' states, so its weight in the filled states and at the Fermi level can be too high.", "The remaining notes are on the crystal's structure and ground state.", "Few compounds of Pa have been made, so a missing competing phase is likelier than usual.", "r²SCAN puts the magnetic metals Cr, Fe and Co too low in energy beside many of their compounds, so one that has been made can seem unstable, most of all where that element is among its competing phases.", "DFT can miss strong correlation in the 5f bands of protactinium, so the real states at the Fermi level may be quite different."], "structure": {"cell": {"a": 3.748, "c": 9.618}, "sites": [["Pa", "2a", 0, 0, 0], ["Co", "2a", 0, 0, 0.4151], ["Co", "4b", 0, 0.5, 0.2594], ["P", "2a", 0, 0, 0.6423]], "relaxed_in": "r²SCAN", "starting_structure": "a calculated one from the Alexandria database"}, "values": {"filled_shells": {"Pa 6d": {"electrons_per_atom": 3.4, "centre_eV": -3.23, "lower_mark_eV": -7.9, "upper_mark_eV": -0.7}, "Pa 5f": {"electrons_per_atom": 1.7, "centre_eV": -1.48, "lower_mark_eV": -4.0, "upper_mark_eV": -0.2}, "Co 3d": {"electrons_per_atom": 7.9, "centre_eV": -1.96, "lower_mark_eV": -3.8, "upper_mark_eV": -0.6}, "P 3p": {"electrons_per_atom": 3.4, "centre_eV": -5.03, "lower_mark_eV": -6.4, "upper_mark_eV": -1.9}}, "states_at_the_fermi_level_per_eV_per_atom": 0.53, "mean_states_per_eV_per_atom_in_ranges_from_the_fermi_level": {"−1.5 to 0 eV": 1.55, "−0.3 to 0 eV": 0.76, "0 to 0.3 eV": 0.5, "0 to 1.5 eV": 1.16}, "shares_at_the_fermi_level_percent": {"Co 3d": 52, "Pa 5f": 23, "Pa 6d": 12, "P 3p": 4, "the rest": 9}, "states_at_the_fermi_level_per_eV_per_atom_of_its_element": {"Pa 6d": 0.32, "Pa 5f": 0.6, "Co 3d": 0.46, "P 3p": 0.11}}, "ground_state": {"method": "r²SCAN", "program": "our DFT code", "energy_above_hull_meV_per_atom": 101, "magnetic_order": "none"}, "notes_on_the_results": {"notes": ["Within 1.5 eV of the Fermi level the density of states, per eV and atom and averaged over about 0.1 eV, is highest (3.08) at the upper end of that range. Within 1.5 eV of the Fermi level it is lowest (0.48) at +0.10 eV."]}, "run_times": {"this_property": ["Our DFT code, r²SCAN single point with density of states (5 atoms, 10×10×10 k-mesh, 19×19×19 k-mesh for the density of states): 1.9 min on 4 vCPUs (Intel Xeon)."]}}